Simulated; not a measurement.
{"material": "amorphous SiO₂/largely crystalline HfO₂ with an oxide layer of 75% Na and 25% Ga", "family": "dipole layers between amorphous silica and largely crystalline hafnia", "design": {"dopant": "Ga", "codopant": "Na", "share": 75}, "added_cations_1e14_per_cm2": {"Ga": 1.81, "Na": 5.44}, "method": "Learned potentials made this structure. NEP89 quenched the two films, and PET-MAD relaxed them, and then, with every mass set to 25 u, melted the middle of the stack at 5000 K, held it at 3200 K for 4.5 ps, cooled it to 1400 K in 9 ps and then to 100 K, and relaxed it. r²SCAN at 500 eV (PAW, Γ point, dipole correction) then relaxed it for up to 12 steps, towards 0.12 eV/Å. Atoms tagged 0 stayed where the potentials put them, and those tagged 2 moved as one body. The undoped stacks' and crystalline oxides' values were calculated beforehand in the DFT code, with the same PAW files. A threshold shift is the vacuum step of a blank, which is the same stack with a layer of HfO₂, less this stack's.", "check_against_measurements": "This method missed its check: for six elements, differences between mean shifts were 0.32 V off, where 0.25 was allowed and predicting no change gives 0.44. That supports a large change's direction, and not its size. The other quantities are unchecked. No measured shift was compared for Ga. No measured shift was compared for Na.", "limits": "There is no silicon channel, gate metal or fixed charge, and the layer was put at the interface by hand. The potentials have no explicit long-range electrostatics. PET-MAD's energies favour large dipoles more than r²SCAN's do, so it probably exaggerates differences between layers. The slab's free faces can set its gap. The melt's height is fixed by an assumed volume for each oxide, which the added thickness mostly repeats.", "note": "This is one small glass. Its step scatters from glass to glass by 0.6 to 1.2 V, depending on the layer, so only the mean of many is a prediction. A state's shares are as the DFT code divides it among the atoms, and another division would give other shares.", "zero_of_the_shifts": "The blank only adds HfO₂ to HfO₂, which should shift nothing, yet its vacuum step lies 0.26 ± 0.05 V from that of the stack with no layer, for an unknown cause. So the zero of these shifts is unsure by about that much, and those from the blank were mostly more negative than the measured ones.", "threshold_shift_of_all_cells_V": {"mean": -1.174, "standard_error": 0.081, "cells": 125, "mean_from_the_stack_with_no_layer": -0.91}, "r2SCAN": {"vacuum_step_hafnia_less_silica_eV": -1.606, "slab_gap_eV": 3.709, "highest_filled_state_shares": {"O": 0.93, "Si": 0.04, "Hf": 0.0, "Na": 0.02, "Ga": 0.0}, "lowest_empty_state_shares": {"O": 0.48, "Si": 0.01, "Hf": 0.47, "Na": 0.03, "Ga": 0.01}, "threshold_shift_V": -0.3, "largest_force_left_eV_per_angstrom": 0.076, "dopants": {"Ga": {"effective_coordination_number": 4.12, "oxygen_bond_angstrom": 1.867, "share_of_its_oxygens_on_Si": 0.22, "share_of_its_oxygens_on_Hf": 0.78}, "Na": {"effective_coordination_number": 4.04, "oxygen_bond_angstrom": 2.336, "share_of_its_oxygens_on_Si": 0.57, "share_of_its_oxygens_on_Hf": 0.52}}, "Si_O_Si_bridges": 45, "oxygens_on_one_Si": 7, "O_O_bonds": 0}, "structure_from_the_learned_potentials": {"cell_angstrom": [10.5, 10.5, 28.0], "elements": "O O O O O Si O Si O O O O Si O Si O Si O Si O O O O Si O Si Si Si O Si O O O Si O Si Si O Si Si O O Si O O Si O Si O O O O O O O Si Si O O O O Si O O O O O O Si O O Si O Hf O O O O Hf Hf O O Hf O O Hf O O Hf O Hf O O O O O Hf O Hf O O O O O O O Hf O O O Hf Hf Hf O O Hf O Hf Hf O O O Hf Hf Hf O O O O O O Hf Hf Hf O O Hf O O O O O O Hf Na O Ga O O Na O Ga O Na Na O Na Na", "tags": "00010111010101100110000000010110111000000010110111001100010111111011110112222121121122112121222212112222122121122112121222111122211211121111121211111111111111", "positions_angstrom": [[1.98, 3.914, 7.804], [7.871, 2.614, 7.922], [5.545, 5.747, 6.426], [4.669, 7.538, 9.91], [4.013, 0.08, 5.846], [1.46, 2.559, 12.778], [4.79, 4.904, 10.548], [1.458, 5.365, 11.267], [9.98, 6.447, 5.044], [9.68, 4.112, 13.341], [4.756, 4.007, 8.194], [7.603, 0.31, 12.429], [0.583, 4.335, 8.534], [6.482, 9.399, 10.231], [5.433, 7.63, 13.547], [0.914, 9.46, 8.784], [7.845, 2.907, 6.307], [1.74, 3.968, 11.976], [1.928, 0.181, 9.352], [8.814, 4.104, 5.786], [8.344, 1.584, 5.472], [6.611, 7.559, 8.103], [1.002, 4.284, 5.39], [5.262, 9.753, 6.462], [1.362, 9.98, 6.27], [8.335, 0.04, 5.994], [10.143, 5.045, 5.885], [10.172, 0.855, 11.016], [5.351, 8.254, 5.839], [7.519, 5.634, 14.208], [0.131, 1.744, 12.351], [2.798, 0.661, 8.098], [0.122, 6.093, 11.901], [6.41, 10.043, 11.748], [2.846, 1.732, 12.46], [9.176, 7.733, 5.683], [5.084, 4.227, 6.624], [10.095, 8.07, 6.98], [2.203, 3.553, 6.216], [0.196, 9.522, 7.335], [6.27, 3.27, 6.056], [4.989, 9.603, 8.049], [3.816, 1.154, 11.274], [9.394, 0.018, 7.249], [8.853, 1.602, 10.369], [5.28, 3.583, 9.704], [2.123, 1.965, 5.911], [4.296, 6.361, 10.976], [10.102, 9.807, 11.302], [6.846, 3.28, 9.984], [6.756, 10.362, 6.333], [8.835, 9.25, 5.065], [4.249, 8.307, 14.408], [5.057, 0.419, 11.997], [10.26, 2.956, 8.707], [2.582, 0.539, 6.498], [6.294, 7.138, 6.556], [3.066, 10.411, 10.486], [7.734, 7.048, 5.875], [4.889, 6.601, 12.454], [9.016, 4.24, 10.72], [9.32, 5.06, 12.084], [8.152, 6.05, 12.72], [2.678, 6.419, 11.254], [0.944, 1.22, 10.03], [10.331, 5.324, 7.487], [4.354, 2.336, 10.292], [1.042, 5.274, 9.734], [8.573, 2.935, 9.441], [6.448, 6.836, 14.552], [3.7, 4.014, 5.808], [5.691, 8.533, 9.092], [1.839, 10.062, 19.161], [1.795, 7.271, 21.428], [5.293, 0.588, 22.956], [0.045, 0.901, 21.129], [5.292, 3.395, 22.893], [3.532, 5.077, 17.232], [8.796, 2.021, 21.423], [5.212, 1.089, 17.4], [1.744, 2.267, 19.294], [1.793, 0.588, 22.951], [3.545, 8.949, 18.902], [8.687, 5.657, 15.386], [5.296, 8.648, 22.902], [5.296, 7.272, 21.432], [5.45, 1.97, 15.504], [0.295, 10.234, 17.174], [3.546, 9.936, 22.527], [1.942, 7.487, 19.23], [0.047, 9.938, 22.525], [0.387, 2.484, 17.086], [3.544, 0.902, 21.135], [8.795, 5.836, 22.953], [5.29, 5.834, 22.955], [7.049, 8.68, 20.95], [1.753, 0.961, 17.661], [0.045, 6.154, 21.133], [10.186, 3.719, 15.286], [5.281, 4.787, 19.183], [1.793, 5.834, 22.949], [3.544, 6.155, 21.133], [1.791, 3.395, 22.888], [7.044, 6.156, 21.14], [6.007, 9.804, 16.486], [3.538, 3.424, 20.938], [0.042, 4.684, 22.518], [8.607, 9.932, 18.656], [0.044, 8.675, 20.947], [8.779, 4.774, 18.6], [0.007, 3.563, 18.77], [3.541, 4.685, 22.519], [5.294, 2.02, 21.426], [8.873, 2.39, 19.323], [3.445, 2.265, 17.334], [7.046, 9.938, 22.531], [5.294, 10.045, 18.942], [1.794, 2.02, 21.42], [7.002, 8.827, 18.792], [1.798, 8.646, 22.897], [8.793, 3.396, 22.892], [0.04, 3.426, 20.935], [1.833, 6.232, 17.663], [3.528, 3.63, 18.845], [10.425, 9.02, 18.746], [7.009, 1.992, 17.504], [7.043, 3.429, 20.94], [7.045, 0.906, 21.142], [8.796, 8.647, 22.905], [0.265, 5.029, 16.863], [5.246, 7.48, 19.289], [7.043, 4.686, 22.524], [7.065, 3.458, 18.831], [5.318, 6.089, 17.716], [8.812, 7.486, 19.247], [8.8, 0.589, 22.953], [8.902, 6.335, 17.398], [1.72, 4.803, 19.032], [5.203, 2.279, 19.248], [7.047, 7.27, 17.383], [1.373, 2.904, 14.375], [3.553, 8.678, 20.946], [0.1, 7.485, 17.355], [8.796, 7.274, 21.433], [8.972, 1.049, 17.15], [6.573, 4.56, 17.017], [6.842, 3.164, 15.702], [3.387, 10.222, 17.024], [3.729, 7.61, 17.209], [8.791, 8.773, 12.682], [8.619, 2.62, 15.473], [4.432, 8.962, 16.058], [6.315, 8.738, 12.776], [3.572, 3.113, 15.12], [6.491, 0.3, 14.433], [6.772, 4.215, 14.137], [7.91, 2.516, 12.434], [0.488, 7.989, 10.421]]}, "structure_after_r2SCAN": {"cell_angstrom": [10.5, 10.5, 28.0], "elements": "O O O O O Si O Si O O O O Si O Si O Si O Si O O O O Si O Si Si Si O Si O O O Si O Si Si O Si Si O O Si O O Si O Si O O O O O O O Si Si O O O O Si O O O O O O Si O O Si O Hf O O O O Hf Hf O O Hf O O Hf O O Hf O Hf O O O O O Hf O Hf O O O O O O O Hf O O O Hf Hf Hf O O Hf O Hf Hf O O O Hf Hf Hf O O O O O O Hf Hf Hf O O Hf O O O O O O Hf Na O Ga O O Na O Ga O Na Na O Na Na", "tags": "00010111010101100110000000010110111000000010110111001100010111111011110112222121121122112121222212112222122121122112121222111122211211121111121211111111111111", "positions_angstrom": [[1.98, 3.914, 7.804], [7.871, 2.614, 7.922], [5.545, 5.747, 6.426], [4.493, 7.424, 9.695], [4.013, 0.08, 5.846], [1.396, 2.454, 12.68], [4.663, 4.806, 10.534], [1.386, 5.32, 11.253], [9.98, 6.447, 5.044], [9.498, 3.864, 13.132], [4.756, 4.007, 8.194], [7.61, 0.269, 12.347], [0.583, 4.335, 8.534], [6.364, 9.206, 10.31], [5.422, 7.544, 13.428], [0.914, 9.46, 8.784], [7.845, 2.907, 6.307], [1.586, 3.837, 11.816], [1.926, 0.158, 9.352], [8.814, 4.104, 5.786], [8.344, 1.584, 5.472], [6.611, 7.559, 8.103], [1.002, 4.284, 5.39], [5.262, 9.753, 6.462], [1.362, 9.98, 6.27], [8.335, 0.04, 5.994], [10.143, 5.045, 5.885], [10.117, 0.77, 10.947], [5.351, 8.254, 5.839], [7.318, 5.383, 14.024], [0.132, 1.512, 12.346], [2.798, 0.661, 8.098], [0.022, 5.979, 11.904], [6.393, 9.954, 11.777], [2.843, 1.701, 12.446], [9.176, 7.733, 5.683], [5.084, 4.227, 6.624], [10.095, 8.07, 6.98], [2.203, 3.553, 6.216], [0.196, 9.522, 7.335], [6.27, 3.27, 6.056], [4.989, 9.603, 8.049], [3.811, 1.085, 11.268], [9.394, 0.018, 7.249], [8.839, 1.611, 10.346], [5.232, 3.521, 9.694], [2.123, 1.965, 5.911], [4.212, 6.3, 10.85], [9.983, 9.706, 11.097], [6.79, 3.229, 9.988], [6.756, 10.362, 6.333], [8.835, 9.25, 5.065], [4.131, 8.137, 14.183], [5.044, 0.344, 11.999], [10.26, 2.956, 8.707], [2.582, 0.539, 6.498], [6.294, 7.138, 6.556], [3.045, 10.357, 10.49], [7.734, 7.048, 5.875], [5.04, 6.683, 12.159], [8.961, 4.28, 10.515], [9.218, 4.935, 11.97], [7.994, 5.851, 12.587], [2.65, 6.311, 11.359], [0.922, 1.192, 10.013], [10.331, 5.324, 7.487], [4.336, 2.245, 10.263], [1.014, 5.346, 9.699], [8.59, 2.934, 9.408], [6.275, 6.585, 14.435], [3.7, 4.014, 5.808], [5.605, 8.464, 9.069], [1.616, 9.785, 18.898], [1.568, 6.978, 21.168], [5.065, 0.296, 22.696], [-0.183, 0.609, 20.87], [5.064, 3.103, 22.634], [3.304, 4.793, 16.986], [8.568, 1.728, 21.163], [4.991, 0.818, 17.205], [1.513, 1.976, 19.033], [1.565, 0.296, 22.691], [3.317, 8.666, 18.658], [8.485, 5.319, 15.197], [5.069, 8.356, 22.642], [5.069, 6.98, 21.173], [5.28, 1.637, 15.294], [0.08, 9.94, 16.904], [3.318, 9.644, 22.268], [1.71, 7.205, 18.975], [-0.181, 9.646, 22.266], [0.152, 2.19, 16.837], [3.317, 0.61, 20.876], [8.568, 5.543, 22.693], [5.063, 5.542, 22.696], [6.822, 8.388, 20.691], [1.533, 0.678, 17.396], [-0.183, 5.862, 20.874], [9.951, 3.454, 15.087], [5.05, 4.507, 18.941], [1.566, 5.542, 22.689], [3.317, 5.863, 20.873], [1.564, 3.103, 22.629], [6.817, 5.864, 20.881], [5.861, 9.45, 16.417], [3.311, 3.132, 20.679], [-0.185, 4.392, 22.258], [8.385, 9.614, 18.395], [-0.183, 8.383, 20.688], [8.536, 4.474, 18.373], [-0.214, 3.272, 18.527], [3.313, 4.392, 22.26], [5.066, 1.728, 21.167], [8.664, 2.092, 19.068], [3.227, 1.991, 17.085], [6.819, 9.646, 22.272], [5.033, 9.783, 18.765], [1.566, 1.728, 21.16], [6.738, 8.569, 18.483], [1.571, 8.354, 22.637], [8.566, 3.104, 22.632], [-0.188, 3.134, 20.675], [1.605, 5.936, 17.427], [3.298, 3.357, 18.592], [10.214, 8.722, 18.482], [6.803, 1.665, 17.304], [6.815, 3.137, 20.681], [6.818, 0.613, 20.882], [8.569, 8.355, 22.645], [0.02, 4.733, 16.691], [5.016, 7.2, 19.025], [6.816, 4.393, 22.265], [6.851, 3.163, 18.581], [5.093, 5.796, 17.469], [8.624, 7.186, 18.993], [8.572, 0.297, 22.693], [8.696, 6.051, 17.202], [1.506, 4.522, 18.807], [4.971, 2.001, 18.995], [6.836, 6.942, 17.157], [1.256, 2.854, 14.258], [3.326, 8.386, 20.686], [-0.108, 7.204, 17.084], [8.569, 6.982, 21.174], [8.779, 0.789, 16.967], [6.319, 4.233, 16.771], [6.622, 2.887, 15.444], [3.195, 9.953, 16.773], [3.514, 7.33, 16.953], [8.909, 8.882, 12.761], [8.387, 2.319, 15.234], [4.255, 8.7, 15.856], [6.395, 8.74, 12.938], [3.448, 2.862, 14.913], [6.719, 0.067, 14.498], [6.541, 3.98, 13.905], [7.493, 2.478, 12.177], [-0.047, 7.779, 10.016]]}, "run_times": ["melt and quench of 2 cells with the learned potential PET-MAD, 64 runs (158 atoms): 2,685 to 6,241 s each on 4 vCPUs (AMD EPYC, Intel Xeon).", "r²SCAN relaxation, 125 runs (158 atoms): 138 to 780 s each on 16 vCPUs (AMD EPYC, Intel Xeon).", "HSE06 single point, 4 runs (158 atoms): 514 to 1,085 s each on 16 vCPUs (AMD EPYC, Intel Xeon)."]}